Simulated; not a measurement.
{"formula": "CrF3", "space_group": "R-3c", "property": "electronic permittivity and Born charges", "method": {"name": "HSE06 perturbation theory, with the ions held, on the structure from r²SCAN+U (U = 1 eV on Cr), in its magnetic order", "program": "dft", "known_error": "In our tests of HSE06 on 15 magnetic insulators, beside four in which it gave no value or didn't finish, the electronic permittivity was typically 6% from the measured one, and no crystal's mean error was much over 10%, except in two compounds of Eu, whose values were 20 and 51% too high."}, "notes": ["The indices and the reflectance, at normal incidence, hold well below the gap and above the vibrations, and the polarisability is by Clausius and Mossotti's relation. A single permittivity is a mean over directions, and the single index and the reflectance follow from the mean electronic permittivity. The principal indices are listed lowest first, and the birefringence is their spread.", "Tensors have x along a and y in the plane of a and b, and a Born tensor is that of the atom at its site's listed position, with a row for each direction of the field.", "The structure's stability wasn't tested in HSE06.", "The remaining notes are on the crystal's structure and ground state.", "In our tests on five chlorides and bromides, the gap in r²SCAN with a U was up to 1.5 eV too narrow. We have tested no fluoride, whose gap may be several eV too narrow.", "r²SCAN+U can choose the wrong magnetic order, or give one to a crystal that really has none."], "caution": "The crystal's structure or ground state is in some doubt; see the notes after the results.", "values": {"electronic_permittivity": 2.58, "refractive_index": 1.61, "principal_refractive_indices": [1.596, 1.596, 1.624], "birefringence": 0.027, "reflectance_below_the_gap": 0.054, "electronic_polarisability_Å3_per_formula_unit": 3.82, "electronic_permittivity_tensor": [[2.55, 0, 0], [0, 2.55, 0], [0, 0, 2.64]], "born_charges_e": [{"site": "Cr", "mean": 3.52, "tensor": [[3.43, -0.44, 0], [0.44, 3.43, 0], [0, 0, 3.69]]}, {"site": "F", "mean": -1.17, "tensor": [[-0.63, 0, 0], [0, -1.66, -0.87], [0, -0.88, -1.23]]}]}, "measured": ["Measured: refractive index 1.582 (at 589 nm, greatest principal value).", "Measured: refractive index 1.582 (at 589 nm, along c).", "Measured: refractive index 1.568 (at 589 nm, middle principal value)."], "structure": {"cell": {"a": 4.918, "c": 13.295}, "sites": [["Cr", "6b", 0, 0, 0], ["F", "18e", 0.3688, 0, 0.25]], "relaxed_in": "r²SCAN+U (U = 1 eV on Cr)", "starting_structure": "a measured one from the Crystallography Open Database"}, "ground_state": {"method": "r²SCAN+U", "program": "dft", "energy_above_hull_meV_per_atom": 0, "magnetic_order": "antiferromagnetic"}, "notes_on_the_results": {"notes": ["The remaining notes are on the crystal's structure and ground state.", "In rougher runs, whose k-points may differ, another magnetic order has nearly the lowest one's energy, and a gap in r²SCAN+U that is about 0.5 eV narrower."]}, "run_times": {"this_property": ["HSE06 single point (8 atoms, 3×3×3 k-mesh, spin-polarised): 12 s on 16 vCPUs (AMD EPYC).", "HSE06 DFPT permittivity and Born charges with their ground state (8 atoms, 3×3×3 k-mesh, 4×4×4 k-mesh for the field's response in a reduced basis, 3×3×3 k-mesh for the exact exchange in that response, spin-polarised): 5.4 min on 16 vCPUs (AMD EPYC).", "Together these used 90 vCPU-minutes."]}}